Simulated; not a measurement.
{"formula": "Cu2RhF6", "space_group": "Pnnm", "property": "magnetocrystalline anisotropy and orbital moments", "method": {"name": "r²SCAN with spin–orbit coupling, by second variation with a local stand-in for r²SCAN's exchange–correlation kernel in the spins' response", "program": "dft", "known_error": "On 20 ferromagnetic metals in our tests, given their measured structures and orders, it had the measured easy direction for 15 and the anisotropy constant within a factor of two for 10, but another order can reverse its sign."}, "notes": ["These values belong to the calculated collinear order, which may well not be the real one, and another order would have others.", "The finest k-mesh has 1,536 points, with 131 empty bands and a smearing of 0.1 eV.", "An element's sites are numbered as they come in the structure.", "The remaining notes are on the crystal's structure and ground state.", "r²SCAN+U can choose the wrong magnetic order, or give one to a crystal that really has none."], "caution": "Some of these results are doubtful; see the notes after them.", "structure": {"cell": {"a": 4.699, "b": 5.628, "c": 8.721}, "sites": [["Cu", "4e", 0, 0, 0.1855], ["Rh", "2c", 0, 0.5, 0], ["F", "4g", 0.1788, 0.1777, 0], ["F", "8h", 0.2427, 0.6457, 0.1619]], "relaxed_in": "r²SCAN+U (U = 3 eV on Cu)", "starting_structure": "a calculated one from the Alexandria database"}, "values": {"anisotropy_constant_MJ_per_m3": null}, "ground_state": {"method": "r²SCAN+U", "program": "dft", "energy_above_hull_meV_per_atom": 106, "magnetic_order": "ferromagnetic", "kind_of_order_is_decided_in_this_method": false}, "notes_on_the_results": {"notes": ["None of the figures below is given as a value, since it is an oxide or a halide that comes out as a metal, which is often false and then spoils the anisotropy.", "Spin–orbit coupling is added to the collinear state by second variation. In r²SCAN the spin moments within atomic spheres are Cu 0.44, Rh −0.04, F1 0.04 μB. This calculation leaves out the U, so its moments and gap differ from the ground state's. The net spin moment gives μ₀M = 0.10 T.", "The easiest direction comes out as c. Spins along a cost 0.215 meV per magnetic atom more, and along b, the hardest, 0.427. The barrier between the first two is K = 0.60 MJ/m³, to within about 0.01 from the k-points and their smearing.", "Orbital moments within atomic spheres, in second variation, with the spins along c and then along a, and positive where parallel to the atom's spin: Cu 0.034 and 0.053; Rh 0.003 and 0.005 μB.", "The remaining notes are on the crystal's structure and ground state.", "The magnetic order is undecided, since the lowest states are too close to rank with confidence.", "The crystal comes out as a metal with its U, which suits insulators: a U favours moments, and an order of charges or orbitals that would open a gap can be missed."]}, "run_times": {"this_property": ["r²SCAN single point with force-theorem magnetic anisotropy, 2 runs (18 atoms, 192 k-points, spin-polarised): 60 s and 3.3 min (1,536-point k-mesh for the non-self-consistent bands) on 16 vCPUs (AMD EPYC).", "pymatgen, Ewald sums of magnetic dipoles: 2 s on 4 vCPUs (Intel Xeon).", "Together these used 69 vCPU-minutes."]}}